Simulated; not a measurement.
{"formula": "Na2BaPbSb2", "space_group": "Pmc2_1", "property": "orbital make-up of the electronic states", "method": {"name": "r²SCAN+rVV10, with Löwdin's projections of the states", "program": "our DFT code", "known_error": "In our tests on 61 crystals, our DFT code and VASP agreed within 0.05 eV on a centre and 1 point on a share nine times in ten, but another choice of orbitals often changes a share by 10 to 60% of itself, and typically moves a centre by 0.1 eV, or by 0.3 for an early metal's d and 0.7 for a metal's p."}, "notes": ["Our DFT code projects the states on free atoms' orbitals, made orthogonal by Löwdin's method, and our own script averages over energy, so counts and shares are approximate.", "A shell's centre is the mean energy of the middle 80% of its filled states, over all its element's atoms, and its marks are the means around their 10% and 90% points. Its count includes its share of the bonds, so a formally empty shell has one too.", "Energies are from the valence-band top, and states are counted down to −17 eV. A shell may have gaps between its marks, so its centre is a mean and needn't be a level. Weight in a distant band can pull a mark far out, and the centre too.", "The shares of the highest filled and the lowest empty state are means over any states that are degenerate with them. Those within 0.3 eV can differ, since a flatter band nearby can outweigh that state.", "The rest of the states lies in shells that aren't named, such as most elements' outer s, or in no orbital, as between the atoms. Most metals' empty p shells aren't projected on, so their neighbours' counts and shares take in part of that weight.", "The empty d shell of Ba is projected on for the shares, and not for the counts.", "The d shell of Ba is wide enough to take in part of the neighbours' states, so its weight in the filled states can be too high.", "These states are calculated without spin–orbit coupling, which would split Ba 5p, Pb 6p and Sb 5p, and could mix or swap the make-up of the band edges.", "The remaining notes are on the crystal's structure and ground state.", "The ground state's two gaps alone don't show whether spin–orbit coupling has inverted the bands.", "Without spin–orbit coupling, the gap in r²SCAN+rVV10 of a compound of Pb, Bi or Po can be far wider than the real one, as it is in PbTe and Bi₂Te₃.", "With spin–orbit coupling a gap in r²SCAN+rVV10 is usually too narrow, unless the bands are inverted, so it needn't be nearer the real one than the gap without."], "values": {"filled_shells": {"Ba 5p": {"electrons_per_atom": 6.0, "centre_eV": -14.11, "lower_mark_eV": -14.3, "upper_mark_eV": -13.9}, "Pb 6s": {"electrons_per_atom": 1.8, "centre_eV": -8.57, "lower_mark_eV": -10.3, "upper_mark_eV": -3.7}, "Pb 6p": {"electrons_per_atom": 2.5, "centre_eV": null, "lower_mark_eV": null, "upper_mark_eV": -1.2}, "Sb 5s": {"electrons_per_atom": 1.7, "centre_eV": -8.63, "lower_mark_eV": -10.1, "upper_mark_eV": -6.4}, "Sb 5p": {"electrons_per_atom": 4.3, "centre_eV": -1.77, "lower_mark_eV": -3.6, "upper_mark_eV": -0.6}}, "shares_within_0.3_eV_of_the_valence_band_top_percent": {"Sb 5p": 76, "Pb 6s": 8, "Ba 5d": 6, "Pb 6p": 5, "Sb 5s": 1, "the rest": 5}, "shares_within_0.3_eV_of_the_conduction_band_bottom_percent": {"Pb 6p": 34, "Ba 5d": 29, "Sb 5p": 18, "Sb 5s": 5, "Pb 6s": 4, "the rest": 10}, "shares_of_the_highest_filled_state_percent": {"Sb 5p": 80, "Pb 6s": 9, "Ba 5d": 6, "Pb 6p": 2, "the rest": 3}, "shares_of_the_lowest_empty_state_percent": {"Pb 6p": 38, "Ba 5d": 34, "Sb 5p": 9, "Sb 5s": 6, "Pb 6s": 1, "the rest": 13}}, "structure": {"cell": {"a": 4.762, "b": 10.309, "c": 8.03}, "sites": [["Na", "2a", 0, 0.1672, 0], ["Na", "2b", 0.5, 0.0691, 0.3135], ["Ba", "2a", 0, 0.4239, 0.3906], ["Pb", "2b", 0.5, 0.2948, 0.7102], ["Sb", "2a", 0, 0.1209, 0.6121], ["Sb", "2b", 0.5, 0.3478, 0.0837]], "relaxed_in": "r²SCAN+rVV10", "starting_structure": "a calculated one from the Alexandria database"}, "ground_state": {"method": "r²SCAN+rVV10", "program": "our DFT code", "energy_above_hull_meV_per_atom": 29, "magnetic_order": "none"}, "notes_on_the_results": {"notes": ["Part of Pb 6p lies far down, among the s bands, which pull its lower mark down to −7.6 eV, and can pull its centre too, which comes out at −2.83 eV, so neither is given as a value.", "The highest energy at which Ba 5p holds most of the states is −13.93 eV, and the next band begins 3.30 eV above that."]}, "run_times": {"this_property": ["Our DFT code, r²SCAN+rVV10 single point with density of states, 2 runs (12 atoms, 72 k-points, 504-point k-mesh for the density of states): 78 s to 2.2 min each on 16 vCPUs (Intel Xeon).", "Of these, the runs added for the analysis of the shells (methods run: r²SCAN+rVV10) used 36 vCPU-minutes.", "Of these, the runs added for the analysis of the band edges (methods run: r²SCAN+rVV10) used 21 vCPU-minutes.", "A calculation may also rest on runs that weren't added for it."]}}